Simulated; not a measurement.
{"title": "A matched pair for the selective deposition of HfO₂: HfCp(NMe₂)₃, with C₆H₆ as the inhibitor, on W(110) and on Si₃N₄", "precursor": "HfCp(NMe₂)₃ [(cyclopentadienyl)tris(dimethylamido)hafnium]", "inhibitor": "C₆H₆ [benzene]", "co-reactant": "H₂O [water]", "series": ["Selective deposition: each precursor, after C₆H₆ [benzene], on two surfaces. The first is bare W(110), and the second is amorphous Si₃N₄ with 4.3 NH₂ and 4.3 NH per nm²", "Selective deposition: HfCp(NMe₂)₃ [(cyclopentadienyl)tris(dimethylamido)hafnium], after each inhibitor, on two surfaces. The first is bare W(110), and the second is amorphous Si₃N₄ with 4.3 NH₂ and 4.3 NH per nm²"], "method": "Plane-wave PAW DFT, on periodic slabs. Learned potentials quenched any glass and proposed the poses and paths, and r²SCAN+rVV10 refined the lowest, so it gives the structures, bond lengths and charges. The other functionals' energies are single points on those structures, with hybrids only where the slab has a gap. A lower pose or path may exist, and only a few sorts of first reaction were searched. On a layer those were up to three sorts at what is left of the surface, and one attack on the inhibitor.", "known_errors": "Such calculations failed our test of whether they predict a measured selectivity. A kinetic rule, which we fixed beforehand, turned their energies into a call of growth on one surface, on the other, or with no selectivity. It was right for 22 of 50 published cases (44%), where always saying “no selectivity” is right for 25. Of the 25 selective cases it got 6 and had 3 backwards, and it called 9 of the other 25 selective. Where all the functionals agreed it was right for 19 of 38. On 24 further cases it got 11, as does that same guess. This tests the slabs, the energies and that rule together, and says nothing of any one energy's accuracy. The simpler comparisons of rates that are given here weren't tested themselves, and neither they nor the methods' agreement should be read as a forecast of whether or where a film grows. Each surface is one small, ideal patch, which is taken to stay as it is. A rate is that of the most reactive site that was found, however scarce, so a face with few such sites can seem as reactive as one with many. Steps, grain boundaries, dirt, later reactions, the precursor's decomposition in the gas and the growth of nuclei are left out, so a ratio of first steps' rates isn't a film's selectivity. This method's transition states missed our check against measurements: r²SCAN+rVV10 put 18 of 19, mostly of small molecules on silicon and metals, lower against the gas than experiments do, and was off by 0.38 eV on average (76% of their mean size, or 3.7 decades in a rate at 250 °C), and rev-vdW-DF2 by 0.30 eV (59%). A second check judged r²SCAN+rVV10's mean errors by pass marks that we fixed beforehand. Its measurements are mostly of small molecules, and its desorptions mostly of weakly bound ones, near 200 K. The 55 free-energy barriers to desorption from metals were 22% off, mostly too high, which passes, but is no better than guessing one value for all (rev-vdW-DF2 was 30% off, mostly too low, and misses). Without Au and Ag r²SCAN+rVV10's error is 32%, which would miss. The 31 on bare oxides and graphite were 18% off, which passes (rev-vdW-DF2 was 29% off, and misses). The 20 prefactors of desorption were 1.5 decades off, mostly too high, which only just passes, but is no better than guessing one value for all. The 16 free-energy barriers to a first reaction on metals were 26% off, mostly too low, which misses (rev-vdW-DF2 was 26% off, mostly too low, and misses). The 14 free-energy barriers to a layer's decomposition on metals were 51% off, mostly too high, which misses, and is no better than guessing one value for all (rev-vdW-DF2 was 50% off, and misses). The worst was four times too high, in a perfect layer that left its fragments no free site, and 3 more layers gave no value. The 10 chances that a precursor reacts at a collision were 4.2 decades off, too high in 8, which misses, and is no better than guessing one value for all (rev-vdW-DF2 was 4.0 decades off, too high in 8, and misses). About half of those references are our estimates from the dose that saturates a face, whereas the calculation is for its best site. The 12 chances that H₂ or CH₄ reacts at a collision with a metal were 1.6 decades off, too high in 12, which passes (rev-vdW-DF2 was 1.0 decades off, too high in 10, and passes). The 43 full layers' densities were 27% off, which misses. On metals the outcome was right for 42 of 43 molecules that react on heating, and 18 of 27 that leave whole, which misses. Another 5 of its slowest cases hadn't ended. No rate was checked for a precursor of Mo, Ru or Hf, on a native oxide, or for any precursor on a layer. The Si₃N₄ slab isn't in its lowest form. The values here count from the slab as it was prepared, unless they say otherwise.", "definitions": "Energies are electronic ones, in eV, with no zero-point term. A binding energy, a top and a reaction energy count from the surface and the molecule apart, and are negative where they lie lower. A reaction's top is its highest saddle, or what stands in for one, and its products may lie higher still. Its barrier is that top above the whole molecule's bound state, as it's given. No barrier was searched between that state and the gas or a path's start, so the desorption barrier is taken as the binding's size. A reaction's values are those of the site where its path was followed, and its product may lie lower at another. A table of the fastest reaction's rates takes each method's own fastest at each temperature. But on a layer each reaction's way in from the gas was followed too, and gives the top where it's the harder step. A layer's loss counts from the intact layer, with any co-reactant apart. It's that of one of the better-held molecules, so a weaker one may go sooner, and the last ones later. A method that has no value for it is given r²SCAN+rVV10's in the fates. Those and the uptakes are a freshly dosed layer's, before any co-reactant. A star marks what is bound to the surface, and ·H a molecule or ligand that has taken up a hydrogen.", "rates": {"about": "Rates are by transition-state theory, from each named method's energies on r²SCAN+rVV10's structures, with a value for each temperature. The spread is the range of the methods' logarithms. rev-vdW-DF2 and optB88-vdW are close kin, so their agreement shows little. Gases are ideal, with their translation, rigid rotation, symmetry number and spin. Calculated vibrations are r²SCAN+rVV10's harmonic ones, of the whole molecule and of the surface's light atoms that it engages. A small imaginary one counts as real, and any under 50 cm⁻¹ is raised to that. Estimated vibrations come from a rule of ours, which turns a gas's rigid motions into soft vibrations and is fitted to calculated ones, so their prefactors are only typical ones. On 919 calculated states, most of them outside that fit, it misses the free energy's thermal part by 12% on average (about 13-fold in a rate at 280 °C), and by far more with bulky ligands, so it's shifted to match a like calculated state where there is one. For a bulky precursor that is bonded or reacting on an insulator's layer, that shift instead comes from fits of ours to how tightly its structure is held, made on about 4,000 calculated states. With each face left out in turn, they miss those states' thermal part by 5% on average (about threefold in a rate at 250 °C). They're less sure in the most crowded states, and at a top that is no saddle. On a conductor's layer the same fits are used, and are less sure, since they were made on insulators. They're corrected there by half of their mean miss on the clean face, for that precursor or else for others. Every site is taken to cover 0.2 nm², to match the calculated one, to ignore its neighbours and to trap each molecule that strikes it while it's empty. Desorption follows from that by detailed balance. “At once” marks a constant over kT/h, about 10¹³ s⁻¹, where this theory fails and no spread is given. A reaction's rate is how fast an unreacted site is converted for good, if that were its only reaction. A product can fall back until its by-product leaves, or until a further step uses it up, which is assumed to take a second. Only the time that a site spends unreacted is counted, so a rate can exceed that step's. A layer's group that leaves as a molecule counts as lost only once it's in the gas. An H atom that splits off an arriving molecule on a metal is assumed not to return. The rate includes the wait for a molecule, so it can't exceed the collisions, and methods that all reach that limit may still differ on the barrier. Tunnelling, other conformers and a weakly bound molecule's free gliding are left out, so the spread isn't the whole error. These are single steps on an ideal face, and not rates of growth.", "celsius": [150, 250, 350], "pressures_Pa": {"precursor": 10, "inhibitor": 100, "co-reactant": 100}}, "surfaces": {"W(110)": {"is": "bare W(110)", "work_function_eV": {"r²SCAN+rVV10": 4.99}}, "Si₃N₄": {"is": "amorphous Si₃N₄ with 4.3 NH₂ and 4.3 NH per nm²", "note": "This is one patch of 1.2 nm² of one glass, whose sites differ from each other and from other patches'. Its top has tetrahedra that share an edge, which may be unusually reactive.", "slab's_band_edges_from_the_vacuum_eV": {"r²SCAN+rVV10": {"highest_filled": -4.53, "lowest_empty": -0.76}, "HSE06-D3(BJ)": {"highest_filled": -5.15, "lowest_empty": -0.75}}}}, "precursor_on_the_clean_surfaces": {"W(110)": {"cell": "1.13 nm², 64 atoms before the gas, 3×3 k-points and 510 eV", "doubts": ["Some of these results are doubtful; see the notes after them."], "whole_molecule": {"held_by": "3 bonds between its Hf and the face's W, 7 bonds between its C and the face's W and 2 bonds between its N and the face's W", "shortest_distances_Å": {"its Hf to the face's W": 2.91, "its C to the face's W": 2.22, "its N to the face's W": 2.3}, "its_most_stretched_bond": "Hf–C, by 90%", "bader_charge_of_the_bound_molecule_e": -1.34, "binding_energy_eV": {"r²SCAN+rVV10": -4.46, "rev-vdW-DF2": -3.85, "optB88-vdW": -3.6, "spread": "0.86 eV (19%)"}, "vibrations": "calculated", "desorption": {"log10_prefactor_per_second_at_250_C": 22.3, "log10_rate_constant_per_second": {"r²SCAN+rVV10": [-31.5, -21.2, -14.2], "rev-vdW-DF2": [-24.2, -15.3, -9.3], "optB88-vdW": [-21.2, -12.9, -7.2], "spread": [10.3, 8.3, 7.0]}}}, "fastest_reaction_by_r²SCAN+rVV10_at_250_C": {"equation": "HfCp(NMe₂)₃ → C₁₁H₂₂HfN₃* + H*, by C–H scission", "doubts": ["Its top is the highest structure on the lowest way through all that DFT's search calculated, and may be no true saddle.", "Some of these results are doubtful; see the notes after them."], "sort": "scission of one of its C–H bonds", "lengths_at_its_top_Å": {"C–H, parting": 1.48}, "bader_charge_of_the_gas's_atoms_at_its_end_e": -2.16, "barrier_eV": {"r²SCAN+rVV10": 0.51, "rev-vdW-DF2": 0.52, "optB88-vdW": 0.62, "spread": "0.11 eV (22%)"}, "vibrations": "calculated", "log10_prefactor_per_second_at_250_C": 12.9, "notes_on_the_results": {"doubts": ["An approximate top stands in for its transition state, so its rate is rough.", "On its path the molecule comes near its periodic image, so the values include that contact."]}}, "log10_rate_of_the_fastest_reaction_per_site_per_second": {"r²SCAN+rVV10": [4.1, 4.1, 4.0], "rev-vdW-DF2": [4.1, 4.1, 4.0], "optB88-vdW": [4.1, 4.1, 4.0], "spread": [0.0, 0.0, 0.0]}, "other_reactions": [{"equation": "HfCp(NMe₂)₃ → Hf(C₅H₅)(NMe₂)₂* + NMe₂*", "doubts": ["Some of these results are doubtful; see the notes after them."], "notes_on_the_results": {"doubts": ["On its path the molecule comes near its periodic image, so the values include that contact.", "Its reaction energy is that of a lower form of the product, to which no way was calculated."]}}, {"equation": "HfCp(NMe₂)₃ → Hf(NMe₂)₃* + C₅H₅*", "no_result": "DFT followed it, but its top, its product or its rate was unsound, so its values are left out. As calculated it wasn't clearly faster than those that are given, though it might be."}], "notes_on_the_results": {"doubts": ["The bound molecule comes within 2.2 Å of its periodic image, so its energy includes that contact.", "The bound molecule has a bond far longer than in the gas (Hf–C, by 90%), so it's only loosely called whole. Its binding, and the barriers that count from it, are those of a molecule that has already opened or partly come apart."]}}, "Si₃N₄": {"cell": "1.16 nm², 105 atoms before the gas, 1×1 k-points and 510 eV", "doubts": ["Some of these results are doubtful; see the notes after them."], "whole_molecule": {"held_by": "1 hydrogen bond between its N and the face's H", "shortest_distances_Å": {"its N to the face's H": 2.15}, "bader_charge_of_the_bound_molecule_e": 0.0, "binding_energy_eV": {"r²SCAN+rVV10": -1.09, "rev-vdW-DF2": -0.96, "optB88-vdW": -1.28, "HSE06-D3(BJ)": -1.22, "ωB97M-V": -1.21, "spread": "0.32 eV (29%)"}, "vibrations": "calculated", "desorption": {"log10_prefactor_per_second_at_250_C": 19.2, "log10_rate_constant_per_second": {"r²SCAN+rVV10": [7.5, 9.8, 11.3], "rev-vdW-DF2": [9.1, 11.1, 12.3], "optB88-vdW": [5.3, 8.0, 9.8], "HSE06-D3(BJ)": [6.1, 8.6, 10.3], "ωB97M-V": [6.1, 8.6, 10.3], "spread": [3.8, 3.1, 2.5]}}}, "fastest_reaction_by_r²SCAN+rVV10_at_250_C": {"equation": "N–H* + HfCp(NMe₂)₃ → N–Hf(C₅H₅)(NMe₂)₂* + HNMe₂", "sort": "exchange of its NMe₂ with the face's N–H", "lengths_at_its_top_Å": {"N–H, parting": 1.25, "H–N, forming": 1.35, "Hf–N, forming": 2.56}, "barrier_eV": {"r²SCAN+rVV10": 0.61, "rev-vdW-DF2": 0.66, "optB88-vdW": 0.67, "HSE06-D3(BJ)": 0.62, "ωB97M-V": 0.67, "spread": "0.06 eV (10%)"}, "reaction_energy_with_the_by_product_in_the_gas_eV": {"r²SCAN+rVV10": -0.83, "rev-vdW-DF2": -0.72, "optB88-vdW": -0.96, "HSE06-D3(BJ)": -1.06, "ωB97M-V": -1.0, "spread": "0.34 eV (41%)"}, "desorption_barrier_of_the_by_product_eV": {"r²SCAN+rVV10": 0.34, "rev-vdW-DF2": 0.2, "optB88-vdW": 0.33, "HSE06-D3(BJ)": 0.26, "ωB97M-V": 0.4, "spread": "0.20 eV (59%)"}, "vibrations": "calculated", "log10_prefactor_per_second_at_250_C": 11.1}, "log10_rate_of_the_fastest_reaction_per_site_per_second": {"r²SCAN+rVV10": [1.5, 0.4, -0.4], "rev-vdW-DF2": [-0.6, -1.3, -1.8], "optB88-vdW": [3.0, 1.6, 0.7], "HSE06-D3(BJ)": [2.8, 1.5, 0.6], "ωB97M-V": [2.2, 1.0, 0.2], "spread": [3.6, 2.9, 2.5]}, "other_reactions": [{"equation": "N–H* + HfCp(NMe₂)₃ → N–Hf(NMe₂)₃* + CpH", "doubts": ["Some of these results are doubtful; see the notes after them."], "r²SCAN+rVV10": {"reaction_energy_with_the_by_product_in_the_gas_eV": -0.12}, "notes_on_the_results": {"doubts": ["On its path the molecule comes near its periodic image, so the values include that contact."]}}, {"equation": "HfCp(NMe₂)₃ → HfC₁₁H₂₃N₃*, with new covalent bonds", "no_result": "DFT followed it, but its top, its product or its rate was unsound, so its values are left out. As calculated it wasn't clearly faster than those that are given, though it might be."}], "notes_on_the_results": {"doubts": ["The search for poses also met a reacted state at about -1.5 eV in r²SCAN+rVV10, below the bound molecule and every product on the surface that is given. No path to it is given, so the molecule may be held more firmly than these values and rates suggest."]}}}, "inhibitor_on_the_clean_surfaces": {"W(110)": {"cell": "1.13 nm², 64 atoms before the gas, 3×3 k-points and 510 eV", "whole_molecule": {"held_by": "10 bonds between its C and the face's W", "shortest_distances_Å": {"its C to the face's W": 2.18}, "its_most_stretched_bond": "C–C, by 5%", "bader_charge_of_the_bound_molecule_e": -1.08, "binding_energy_eV": {"r²SCAN+rVV10": -2.93, "rev-vdW-DF2": -2.5, "optB88-vdW": -2.24, "spread": "0.69 eV (24%)"}, "vibrations": "calculated", "desorption": {"log10_prefactor_per_second_at_250_C": 17.4, "log10_rate_constant_per_second": {"r²SCAN+rVV10": [-17.9, -11.1, -6.6], "rev-vdW-DF2": [-12.8, -7.0, -3.1], "optB88-vdW": [-9.6, -4.4, -1.0], "spread": [8.3, 6.7, 5.6]}}}, "fastest_reaction_by_r²SCAN+rVV10_at_250_C": {"equation": "C₆H₆ → C₆H₅* + H*, by C–H scission", "doubts": ["Some of these results are doubtful; see the notes after them."], "sort": "scission of one of its C–H bonds", "lengths_at_its_top_Å": {"C–H, parting": 1.67}, "bader_charge_of_the_gas's_atoms_at_its_end_e": -1.75, "barrier_eV": {"r²SCAN+rVV10": 0.91, "rev-vdW-DF2": 0.84, "optB88-vdW": 0.87, "spread": "0.07 eV (8%)"}, "top_eV": {"r²SCAN+rVV10": -2.02, "rev-vdW-DF2": -1.66, "optB88-vdW": -1.37, "spread": "0.65 eV (32%)"}, "reaction_energy_eV": {"r²SCAN+rVV10": -3.08, "rev-vdW-DF2": -2.61, "optB88-vdW": -2.33, "spread": "0.75 eV (24%)"}, "vibrations": "calculated", "log10_prefactor_per_second_at_250_C": 13.5, "notes_on_the_results": {"doubts": ["By r²SCAN+rVV10 at 250 °C its H could return within a second, so its rate holds only if that H is carried off."]}}, "log10_rate_of_the_fastest_reaction_per_site_per_second": {"r²SCAN+rVV10": [4.1, 5.3, 5.4], "rev-vdW-DF2": [4.9, 5.4, 5.4], "optB88-vdW": [4.6, 5.4, 5.4], "spread": [0.8, 0.1, 0.0]}}, "Si₃N₄": {"cell": "1.16 nm², 105 atoms before the gas, 1×1 k-points and 510 eV", "whole_molecule": {"held_by": "no bond or hydrogen bond, going by distances", "shortest_distances_Å": {"its C to the face's H": 2.6}, "bader_charge_of_the_bound_molecule_e": -0.01, "binding_energy_eV": {"r²SCAN+rVV10": -0.53, "rev-vdW-DF2": -0.46, "optB88-vdW": -0.6, "HSE06-D3(BJ)": -0.63, "ωB97M-V": -0.59, "spread": "0.17 eV (32%)"}, "vibrations": "calculated", "desorption": {"log10_prefactor_per_second_at_250_C": 15.0, "log10_rate_constant_per_second": {"r²SCAN+rVV10": [10.0, 10.9, 11.6], "rev-vdW-DF2": [10.8, 11.6, 12.2], "optB88-vdW": [9.1, 10.2, 11.0], "HSE06-D3(BJ)": [8.8, 10.0, 10.8], "ωB97M-V": [9.2, 10.3, 11.1], "spread": [2.0, 1.6, 1.4]}}}, "reactions": "None was found, of the sorts that are searched."}}, "inhibitor_layers": {"W(110)": {"form": "a layer of C₆H₅ from C₆H₆, held by C–W bonds (C₆H₆ → C₆H₅* + ½ H₂)", "molecules_in_the_cell": 4, "molecules_per_nm2": 2.7, "height_Å": 2.9, "bonds_to_the_face": {"C–W": {"for_each_molecule": 9.5, "mean_Å": 2.38}}, "share_of_the_face_hidden_from_above": 0.86, "widest_opening_from_above_Å": 1.7, "widest_opening_with_one_missing_Å": 5.2, "energy_of_adding_the_first_eV": {"r²SCAN+rVV10": -2.03, "rev-vdW-DF2": -1.78, "optB88-vdW": -1.59, "spread": "0.44 eV (22%)"}, "loss_by_H₂O": {"equation": "C₆H₅* + H₂O → C₆H₆ + OH*", "doubts": ["Some of these results are doubtful; see the notes after them."], "top_eV": {"r²SCAN+rVV10": -0.29, "rev-vdW-DF2": -0.19, "optB88-vdW": -0.15, "spread": "0.14 eV (48%)"}, "note": "In r²SCAN+rVV10 its top is crossed far faster than this, and the rate is set by the escape of what leaves.", "reaction_energy_with_the_by_product_adsorbed_eV": {"r²SCAN+rVV10": -0.86, "rev-vdW-DF2": -0.75, "optB88-vdW": -0.78, "spread": "0.11 eV (13%)"}, "reaction_energy_with_the_by_product_in_the_gas_eV": {"r²SCAN+rVV10": 0.58, "rev-vdW-DF2": 0.35, "optB88-vdW": 0.05, "spread": "0.53 eV (91%)"}, "vibrations": "calculated", "log10_rate_per_molecule_per_second": {"r²SCAN+rVV10": [-1.8, -0.3, 0.8], "rev-vdW-DF2": [0.9, 2.0, 2.5], "optB88-vdW": [3.5, 3.1, 2.9], "spread": [5.3, 3.4, 2.1]}, "notes_on_the_results": {"doubts": ["This is of H₂O's binding. The face has rearranged under the bound molecule, in that 5 of its W–C bonds parted. The binding includes that, and no barrier to it was searched for.", "The layer is crowded, in that its weakest molecule gains 0.5 eV less than a lone one in r²SCAN+rVV10. Any one molecule's loss can relieve that, so a fast loss may only thin the layer."]}}}, "Si₃N₄": {"no_layer": "No layer was built, since by r²SCAN+rVV10 the whole molecule leaves within a second even at 100 °C, and no reaction that was found would leave a lasting product within an hour at 1 kPa and up to 400 °C."}}, "precursor_on_a_full_layer": {"W(110)": {"cell": "1.48 nm², with 128 atoms in the slab and its layer, 2×2 k-points and a cutoff of 510 eV", "not_searched": ["No attack on the inhibitor was searched, since none of the usual sorts suits it and this precursor.", "The clean face's reaction HfCp(NMe₂)₃ → Hf(NMe₂)₃* + C₅H₅* wasn't searched here."], "whole_molecule": {"held_by": "no bond or hydrogen bond, going by distances", "shortest_distances_Å": {"its H to an inhibitor's H": 2.18}, "height_of_its_Hf_above_the_undisturbed_layer's_highest_heavy_atom_Å": 3.9, "bader_charge_of_the_bound_molecule_e": -0.01, "binding_energy_eV": {"r²SCAN+rVV10": -0.91, "rev-vdW-DF2": -0.79, "optB88-vdW": -1.05, "spread": "0.26 eV (29%)"}, "vibrations": "estimated", "desorption": {"log10_prefactor_per_second_at_250_C": 19.1, "log10_rate_constant_per_second": {"r²SCAN+rVV10": [9.6, 11.4, 12.6], "rev-vdW-DF2": [11.1, 12.6, "at once"], "optB88-vdW": [7.9, 10.0, 11.5], "spread": [3.2, 2.6, null]}}}, "fastest_reaction_by_r²SCAN+rVV10_at_250_C": {"equation": "HfCp(NMe₂)₃ → C₁₁H₂₂HfN₃* + H*, by C–H scission", "doubts": ["Some of these results are doubtful; see the notes after them."], "sort": "scission of one of its C–H bonds", "lengths_at_its_top_Å": {"C–H, parting": 1.95}, "barrier_eV": {"r²SCAN+rVV10": 1.6, "rev-vdW-DF2": 1.53, "optB88-vdW": 1.59, "spread": "0.07 eV (4%)"}, "top_eV": {"r²SCAN+rVV10": 0.69, "rev-vdW-DF2": 0.74, "optB88-vdW": 0.54, "spread": "0.20 eV (29%)"}, "reaction_energy_eV": {"r²SCAN+rVV10": 0.2, "rev-vdW-DF2": 0.28, "optB88-vdW": 0.04, "spread": "0.24 eV (120%)"}, "vibrations": "estimated", "log10_prefactor_per_second_at_250_C": 12.2, "notes_on_the_results": {"doubts": ["By r²SCAN+rVV10 at 250 °C its H could return within a second, so its rate holds only if that H is carried off.", "Its product has a HfC₁₁H₂₂N₃ with no bond to the face or the layer. Whether that would stay wasn't calculated."]}}, "log10_rate_of_the_fastest_reaction_per_site_per_second": {"r²SCAN+rVV10": [-9.9, -8.6, -7.7], "rev-vdW-DF2": [-10.5, -9.1, -8.1], "optB88-vdW": [-8.0, -7.1, -6.5], "spread": [2.5, 2.0, 1.6]}}}, "precursor_on_a_layer_with_one_molecule_missing": {"W(110)": {"cell": "1.48 nm², with 117 atoms in the slab and its layer, 2×2 k-points and a cutoff of 510 eV", "not_searched": ["No further reaction was searched, since in the learned potential the precursor reacts freely with the face itself."], "whole_molecule": {"held_by": "bonding of its C to the face's W", "shortest_distances_Å": {"its C to the face's W": 2.15}, "height_of_its_Hf_above_the_undisturbed_layer's_highest_heavy_atom_Å": 1.8, "bader_charge_of_the_bound_molecule_e": -1.11, "binding_energy_eV": {"r²SCAN+rVV10": -2.2, "rev-vdW-DF2": -1.77, "optB88-vdW": -1.71, "spread": "0.49 eV (22%)"}, "vibrations": "estimated", "desorption": {"log10_prefactor_per_second_at_250_C": 21.0, "log10_rate_constant_per_second": {"r²SCAN+rVV10": [-5.7, -0.6, 2.9], "rev-vdW-DF2": [-0.7, 3.5, 6.3], "optB88-vdW": [0.1, 4.2, 6.9], "spread": [5.8, 4.8, 4.0]}}}, "fastest_reaction_by_r²SCAN+rVV10_at_250_C": {"equation": "HfCp(NMe₂)₃ → C₁₁H₂₂HfN₃* + H*, by C–H scission", "doubts": ["Some of these results are doubtful; see the notes after them."], "sort": "scission of one of its C–H bonds", "lengths_at_its_top_Å": {"C–H, parting": 1.42}, "barrier_eV": {"r²SCAN+rVV10": 1.44, "rev-vdW-DF2": 1.27, "optB88-vdW": 1.09, "spread": "0.35 eV (24%)"}, "top_eV": {"r²SCAN+rVV10": -0.76, "rev-vdW-DF2": -0.5, "optB88-vdW": -0.62, "spread": "0.26 eV (34%)"}, "reaction_energy_eV": {"r²SCAN+rVV10": -2.09, "rev-vdW-DF2": -1.62, "optB88-vdW": -1.7, "spread": "0.47 eV (22%)"}, "vibrations": "estimated", "log10_prefactor_per_second_at_250_C": 14.2, "notes_on_the_results": {"doubts": ["By r²SCAN+rVV10 at 250 °C its H could return within a second, so its rate holds only if that H is carried off."]}}, "log10_rate_of_the_fastest_reaction_per_site_per_second": {"r²SCAN+rVV10": [-2.5, 0.6, 2.8], "rev-vdW-DF2": [-0.5, 2.2, 1.9], "optB88-vdW": [1.7, 3.6, 2.9], "spread": [4.2, 3.0, 1.0]}}}, "comparison": {"about": "These are calculated steps on ideal slabs, and no forecast of whether or where a film grows, even where the methods agree. A rule that we built on such steps called 22 of 50 published cases of selective deposition rightly (44%), where always saying “no selectivity” gets 25. What follows comes from the same states as the rates above. The precursor's uptake is how often an empty site gains it for at least a second. Where the bound molecule stays that long, every collision is assumed to count, less any that a calculated saddle before that state turns back. Otherwise it's the collisions times the chance of its likeliest reaction that leaves its central atom there. It has a range where a product can fall back or carry that atom off, or where the whole molecule, if it ignored its neighbours, would fill most sites but leaves within a second, as the further step that uses that state up takes a second or no time. Where r²SCAN+rVV10 has a by-product leave within that second, its calculated exit is the further step, and gives no range. By our own criterion the inhibitor stays where a lone molecule takes the layer's form within 100 s at 100 Pa, and then can't return to the gas within a second. A form that loses an H to a metal, or an acidic one to a bare metallic nitride's N or a metal's adsorbed O (whose hop to the metal is assumed), stays instead unless it's over 0.2 eV uphill in free energy, with that H adsorbed or gone as H₂ at 0.1 Pa, and always where we lack the H's energy. The layer is then taken to be complete, unless heat removes one of its molecules, or takes one over the top of a scission on a metal (other than a β hydrogen's), within a second, which may only thin it, and the precursor then has no rate. Nor has it where a form that wouldn't last crosses such a top, or loses one of two fragments other than H, sooner than it returns to the gas. Otherwise, where no form stays the surface is taken to be clean, though a few molecules may still break there, and where only another form does, whose layer wasn't calculated, the precursor has no rate. A layer is full by our own cut-off on what a further molecule gains, and a missing molecule's site is as it was before the inhibitor came. Further bonds, cross-links and reactions of a molecule's leftover ligands are left out, and only a few sorts of loss were searched. A form that has given off a by-product is assumed not to return, though on a hydroxylated oxide it might, by taking a neighbouring OH's proton.", "the_inhibitor's_fate": {"W(110)": {"note": "These leave out its decomposition, which has no calculated rate.", "r²SCAN+rVV10": ["stays unless it decomposes", "stays unless it decomposes", "stays unless it decomposes"], "rev-vdW-DF2": ["stays unless it decomposes", "stays unless it decomposes", "stays unless it decomposes"], "optB88-vdW": ["stays unless it decomposes", "stays unless it decomposes", "stays but may not fill its layer"]}, "Si₃N₄": {"r²SCAN+rVV10": ["doesn't stay", "doesn't stay", "doesn't stay"], "rev-vdW-DF2": ["doesn't stay", "doesn't stay", "doesn't stay"], "optB88-vdW": ["doesn't stay", "doesn't stay", "doesn't stay"], "HSE06-D3(BJ)": ["doesn't stay", "doesn't stay", "doesn't stay"], "ωB97M-V": ["doesn't stay", "doesn't stay", "doesn't stay"]}}, "log10_of_the_precursor's_uptake_on_W(110)_over_that_on_Si₃N₄": {"without the inhibitor": {"r²SCAN+rVV10": [2.6, 3.7, 4.4], "rev-vdW-DF2": [4.7, 5.4, 5.8], "optB88-vdW": [1.1, 2.4, 3.3], "spread": [3.6, 3.0, 2.5]}}, "at_250_C": {"the inhibitor": "By r²SCAN+rVV10, on W(110) the inhibitor stays unless it decomposes, and on Si₃N₄ it doesn't stay. On W(110) H₂O removes a better-held molecule of the layer in about 10^0 s (C₆H₅* + H₂O → C₆H₆ + OH*, +0.6 eV), which may only thin it, as it's crowded. What that leaves can differ from the calculated gap. On W(110) no rate is given for the layer's loss by heat.", "without the inhibitor": "By r²SCAN+rVV10, on W(110) the precursor binds by 4.5 eV and stays, and is assumed to be taken up at every collision, which is an upper limit, as any barrier on its way in is left out. On W(110) its bound state already has a bond far longer than in the gas, and so is partly reacted. On Si₃N₄ the precursor is taken up by reacting (N–H* + HfCp(NMe₂)₃ → N–Hf(C₅H₅)(NMe₂)₂* + HNMe₂), at about 10^0 s⁻¹. On Si₃N₄ a reaction whose path wasn't found could be faster. Its calculated uptake is at least tenfold faster on W(110) by all 3 methods. It's over 1 s⁻¹ on both by r²SCAN+rVV10 and optB88-vdW."}}, "run_times": {"about": "Measured hours of all the calculations that this pair draws on, most of which other records share. A card is a GPU.", "programs": ["dft", "dft", "PET-MAD-S 1.6.0", "simple-dftd3 1.7"], "r²SCAN+rVV10": {"core_hours": 1210.81, "card_hours": 0.26}, "rev-vdW-DF2": {"core_hours": 111.7}, "optB88-vdW": {"core_hours": 124.25}, "HSE06-D3(BJ)": {"core_hours": 1.23, "card_hours": 0.07}, "ωB97M-V": {"core_hours": 2.52, "card_hours": 0.11}, "searches, and other runs": {"core_hours": 359.48, "card_hours": 0.17}}}